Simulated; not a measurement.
{"formula": "La2Y3S4", "space_group": "C2/m", "property": "orbital make-up of the electronic states", "method": {"name": "r²SCAN, with Löwdin's projections of the states", "program": "our DFT code", "known_error": "In our tests on 61 crystals, our DFT code and VASP agreed within 0.05 eV on a centre and 1 point on a share nine times in ten, but another choice of orbitals often changes a share by 10 to 60% of itself, and typically moves a centre by 0.1 eV, or by 0.3 for an early metal's d and 0.7 for a metal's p."}, "notes": ["Our DFT code projects the states on free atoms' orbitals, made orthogonal by Löwdin's method, and our own script averages over energy, so counts and shares are approximate.", "A shell's centre is the mean energy of the middle 80% of its filled states, over all its element's atoms, and its marks are the means around their 10% and 90% points. Its count includes its share of the bonds, so a formally empty shell has one too.", "Energies are from the Fermi level, and states are counted down to −12 eV, or −17 for La 5d, Y 4d and S 3p. A shell may have gaps between its marks, so its centre is a mean and needn't be a level. Weight in a distant band can pull a mark far out, and the centre too.", "Densities of states are of both spins, and are converged to about 5%, except beside narrow peaks and in dips. Those at the Fermi level are averaged over about 0.1 eV, so beside a steep edge they take in its tail.", "The rest of the states lies in shells that aren't named, such as most elements' outer s, or in no orbital, as between the atoms. Most metals' empty p shells aren't projected on, so their neighbours' counts and shares take in part of that weight.", "The d shells of La and Y are wide enough to take in part of the neighbours' states, so their weight in the filled states and at the Fermi level can be too high.", "The f shell of La is empty in the free atom, so its count is mixed in from other states, and its weight in the filled states and at the Fermi level depends much on the projection."], "values": {"filled_shells": {"La 5d": {"electrons_per_atom": 2.2, "centre_eV": -2.22, "lower_mark_eV": null, "upper_mark_eV": -0.2}, "La 4f": {"electrons_per_atom": 0.2, "centre_eV": -2.15, "lower_mark_eV": -5.3, "upper_mark_eV": -0.1}, "Y 4d": {"electrons_per_atom": 2.1, "centre_eV": null, "lower_mark_eV": null, "upper_mark_eV": -0.4}, "S 3p": {"electrons_per_atom": 4.6, "centre_eV": -5.15, "lower_mark_eV": -6.2, "upper_mark_eV": -4.4}}, "states_at_the_fermi_level_per_eV_per_atom": 0.53, "mean_states_per_eV_per_atom_in_ranges_from_the_fermi_level": {"−1.5 to 0 eV": 0.5, "−0.3 to 0 eV": 0.5, "0 to 0.3 eV": 0.58, "0 to 1.5 eV": 0.78}, "shares_at_the_fermi_level_percent": {"Y 4d": 41, "La 5d": 38, "S 3p": 6, "La 4f": 6, "the rest": 8}, "states_at_the_fermi_level_per_eV_per_atom_of_its_element": {"La 5d": 0.91, "La 4f": 0.15, "Y 4d": 0.65, "S 3p": 0.077}}, "structure": {"cell": {"a": 13.026, "b": 3.931, "c": 9.852, "beta": 118.12}, "sites": [["La", "4i", 0.4004, 0, 0.5913], ["Y", "2a", 0, 0, 0], ["Y", "4i", 0.2055, 0, 0.8072], ["S", "4i", 0.1955, 0, 0.2842], ["S", "4i", 0.3954, 0, 0.0925]], "relaxed_in": "r²SCAN", "starting_structure": "a calculated one from the Alexandria database"}, "ground_state": {"method": "r²SCAN", "program": "our DFT code", "energy_above_hull_meV_per_atom": 51, "magnetic_order": "none"}, "notes_on_the_results": {"notes": ["Part of Y 4d lies far down, among the s bands, which pull its lower mark down to −10.5 eV, and can pull its centre too, which comes out at −3.61 eV, so neither is given as a value.", "Part of La 5d lies far down, among the s bands, which pull its lower mark down to −7.8 eV, so that isn't given as a value.", "Within 1.5 eV of the Fermi level the density of states, per eV and atom and averaged over about 0.1 eV, is highest (1.43) at the upper end of that range. Within 1.5 eV of the Fermi level it is lowest (0.16) at the lower end of that range."]}, "run_times": {"this_property": ["Our DFT code, r²SCAN single point with density of states (9 atoms, 10×10×10 k-mesh, 18×18×18 k-mesh for the density of states): 93 s on 16 vCPUs (AMD EPYC)."]}}